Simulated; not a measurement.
{"material": "amorphous SiO₂/largely crystalline HfO₂ with an oxide layer of 75% Ge and 25% Th", "family": "dipole layers between amorphous silica and largely crystalline hafnia", "design": {"dopant": "Ge", "codopant": "Th", "share": 25}, "added_cations_1e14_per_cm2": {"Ge": 5.44, "Th": 1.81}, "method": "Learned potentials made this structure. NEP89 quenched the two films, and PET-MAD relaxed them, and then, with every mass set to 25 u, melted the middle of the stack at 5000 K, held it at 3200 K for 4.5 ps, cooled it to 1400 K in 9 ps and then to 100 K, and relaxed it. r²SCAN at 500 eV (PAW, Γ point, dipole correction) then relaxed it for up to 12 steps, towards 0.12 eV/Å. Atoms tagged 0 stayed where the potentials put them, and those tagged 2 moved as one body. The undoped stacks' and crystalline oxides' values were calculated beforehand in the DFT code, with the same PAW files. A threshold shift is the vacuum step of a blank, which is the same stack with a layer of HfO₂, less this stack's.", "check_against_measurements": "This method missed its check: for six elements, differences between mean shifts were 0.32 V off, where 0.25 was allowed and predicting no change gives 0.44. That supports a large change's direction, and not its size. The other quantities are unchecked. No measured shift was compared for Ge. No measured shift was compared for Th.", "limits": "There is no silicon channel, gate metal or fixed charge, and the layer was put at the interface by hand. The potentials have no explicit long-range electrostatics. PET-MAD's energies favour large dipoles more than r²SCAN's do, so it probably exaggerates differences between layers. The slab's free faces can set its gap. The melt's height is fixed by an assumed volume for each oxide, which the added thickness mostly repeats.", "note": "This is one small glass. Its step scatters from glass to glass by 0.6 to 1.2 V, depending on the layer, so only the mean of many is a prediction. A state's shares are as the DFT code divides it among the atoms, and another division would give other shares.", "zero_of_the_shifts": "The blank only adds HfO₂ to HfO₂, which should shift nothing, yet its vacuum step lies 0.26 ± 0.05 V from that of the stack with no layer, for an unknown cause. So the zero of these shifts is unsure by about that much, and those from the blank were mostly more negative than the measured ones. This layer's mean shift is negative from the blank and positive from the stack with no layer, so the calculation doesn't show which way it moves a threshold.", "threshold_shift_of_all_cells_V": {"mean": -0.106, "standard_error": 0.07, "cells": 124, "mean_from_the_stack_with_no_layer": 0.166}, "r2SCAN": {"vacuum_step_hafnia_less_silica_eV": -2.047, "slab_gap_eV": 4.135, "highest_filled_state_shares": {"O": 0.92, "Si": 0.01, "Hf": 0.02, "Ge": 0.0, "Th": 0.05}, "lowest_empty_state_shares": {"O": 0.39, "Si": 0.0, "Hf": 0.59, "Ge": 0.02, "Th": 0.0}, "threshold_shift_V": 0.27, "largest_force_left_eV_per_angstrom": 0.246, "dopants": {"Ge": {"effective_coordination_number": 4.07, "oxygen_bond_angstrom": 1.772, "share_of_its_oxygens_on_Si": 0.18, "share_of_its_oxygens_on_Hf": 0.68}, "Th": {"effective_coordination_number": 4.55, "oxygen_bond_angstrom": 2.279, "share_of_its_oxygens_on_Si": 0.36, "share_of_its_oxygens_on_Hf": 0.64}}, "Si_O_Si_bridges": 44, "oxygens_on_one_Si": 8, "O_O_bonds": 0}, "structure_from_the_learned_potentials": {"cell_angstrom": [10.5, 10.5, 30.0], "elements": "O O Si O Si Si Si O O O O Si O O O O O O O Si O Si O Si O Si Si O O Si O Si O O O O O Si O O Si O Si Si O O Si O O O O Si Si O O O Si O Si O O O O O O O O Si O Si Si O O O O O Hf O O Hf Hf Hf O O Hf O O O O O Hf O O Hf Hf Hf Hf O O O O O Hf O Hf O O O Hf O O O O O O O Hf Hf Hf Hf Hf O Hf Hf O O O O O O Hf O O Hf O O O Hf O O Hf O O O O O O O O O Ge O O Ge Ge Ge O Th O O Ge Th O O O O Ge O", "tags": "101011100100100101101010100100100100001110111010000001001110011101100010112121111111211222211212121111211221211222221111112121111111211112211111111111111111111111111111", "positions_angstrom": [[3.546, 1.433, 10.188], [4.858, 1.587, 7.788], [4.995, 6.843, 9.686], [4.294, 5.002, 6.867], [8.313, 2.497, 12.202], [4.099, 0.588, 11.436], [1.573, 10.163, 12.716], [9.667, 4.363, 6.271], [8.791, 8.791, 8.414], [4.334, 1.575, 12.756], [9.619, 6.216, 7.934], [8.195, 3.984, 6.892], [4.219, 5.874, 10.719], [8.882, 0.385, 5.32], [7.023, 5.058, 6.536], [6.363, 1.047, 14.543], [2.601, 3.229, 6.055], [1.817, 9.096, 13.98], [8.808, 2.765, 10.71], [2.325, 1.642, 6.156], [0.514, 8.226, 20.016], [7.65, 1.052, 6.166], [0.195, 9.741, 11.968], [9.894, 7.629, 8.671], [5.491, 10.418, 10.993], [5.708, 5.776, 7.123], [1.197, 8.036, 6.395], [5.878, 8.835, 12.982], [0.794, 8.129, 7.992], [0.125, 5.529, 6.841], [5.922, 7.925, 10.457], [8.999, 10.402, 8.42], [2.305, 1.253, 7.759], [7.453, 2.59, 20.364], [0.942, 1.291, 5.413], [7.701, 0.554, 7.718], [5.988, 5.991, 8.711], [3.509, 1.893, 8.666], [7.96, 9.367, 11.521], [7.166, 6.206, 13.276], [3.197, 5.676, 11.968], [0.524, 9.231, 5.542], [6.345, 9.112, 11.48], [5.743, 2.081, 13.472], [10.315, 4.798, 10.158], [8.339, 3.732, 8.489], [0.158, 6.095, 11.099], [3.242, 3.494, 8.675], [4.696, 9.592, 7.232], [5.389, 7.23, 6.462], [7.774, 2.646, 6.113], [4.857, 0.524, 6.53], [4.173, 8.086, 7.139], [7.833, 5.159, 10.838], [3.883, 7.493, 8.633], [3.593, 0.827, 5.547], [8.818, 4.177, 9.958], [1.552, 1.158, 13.302], [8.23, 5.41, 12.42], [1.544, 5.079, 7.501], [6.196, 0.616, 5.632], [9.037, 1.092, 12.554], [9.696, 6.132, 12.415], [10.192, 7.397, 10.231], [0.556, 6.672, 5.774], [9.35, 0.314, 9.94], [1.711, 6.158, 11.488], [10.387, 0.167, 5.9], [2.803, 8.039, 6.279], [2.924, 4.26, 7.27], [9.255, 10.357, 11.496], [10.269, 0.291, 7.51], [4.928, 2.741, 21.31], [8.393, 0.833, 21.849], [5.96, 4.46, 22.857], [3.912, 4.303, 16.173], [1.685, 6.206, 23.833], [4.866, 6.184, 21.454], [10.432, 3.699, 20.403], [8.912, 7.975, 19.817], [6.246, 2.981, 18.771], [2.394, 2.862, 13.922], [5.246, 4.789, 18.588], [8.438, 8.01, 21.875], [9.37, 0.958, 23.611], [1.213, 3.139, 15.682], [0.712, 3.923, 13.353], [5.958, 0.96, 22.864], [8.156, 2.707, 23.958], [3.015, 7.958, 23.795], [6.848, 6.212, 22.238], [3.424, 1.665, 15.298], [10.067, 5.439, 15.85], [1.685, 9.704, 23.837], [3.953, 7.922, 21.953], [6.849, 2.709, 22.239], [1.561, 6.363, 19.953], [8.154, 6.202, 23.954], [2.999, 7.821, 20.084], [2.356, 6.198, 21.934], [1.758, 5.741, 17.933], [9.274, 9.692, 18.688], [9.372, 4.458, 23.598], [6.722, 2.232, 12.209], [3.25, 3.906, 18.036], [3.011, 0.956, 23.784], [10.434, 2.7, 22.895], [1.638, 2.59, 18.175], [6.848, 9.71, 22.242], [8.333, 4.59, 21.768], [9.941, 6.108, 19.882], [8.154, 9.704, 23.964], [10.433, 6.205, 22.898], [10.432, 9.704, 22.906], [5.958, 7.96, 22.865], [0.645, 4.453, 24.671], [3.886, 4.459, 21.903], [3.952, 1.009, 21.966], [9.379, 9.115, 16.754], [1.331, 2.357, 20.13], [6.682, 6.271, 18.27], [0.584, 0.096, 16.525], [9.37, 7.958, 23.607], [8.632, 0.81, 19.743], [3.013, 4.46, 23.783], [7.265, 6.563, 20.224], [5.672, 7.989, 18.254], [2.498, 9.639, 21.964], [8.125, 8.543, 15.35], [1.997, 6.309, 15.054], [1.965, 9.687, 19.963], [4.9, 9.736, 21.143], [0.645, 0.958, 24.68], [5.447, 9.812, 18.811], [8.47, 0.538, 16.414], [0.369, 0.607, 20.222], [2.928, 1.001, 20.258], [1.684, 2.705, 23.831], [0.644, 7.952, 24.678], [6.806, 0.934, 18.556], [10.322, 1.923, 16.798], [2.77, 4.506, 20.018], [6.498, 2.8, 16.684], [2.433, 2.738, 21.976], [3.711, 6.858, 13.027], [9.405, 2.127, 18.504], [8.379, 7.45, 17.903], [3.97, 8.382, 15.364], [2.924, 10.022, 11.804], [6.391, 5.64, 16.178], [2.81, 7.636, 14.287], [4.397, 2.36, 18.433], [7.893, 4.508, 18.714], [5.59, 4.122, 15.778], [0.939, 6.348, 16.453], [6.785, 0.993, 16.268], [3.35, 9.843, 18.389], [6.313, 7.661, 14.716], [9.172, 2.857, 15.447], [0.565, 8.001, 16.759], [9.013, 4.605, 20.062], [2.956, 10.373, 16.198], [5.487, 10.356, 16.756], [8.512, 3.891, 13.063], [3.234, 4.233, 12.656], [7.272, 9.562, 20.215], [10.308, 4.008, 14.81], [5.576, 3.558, 14.138]]}, "structure_after_r2SCAN": {"cell_angstrom": [10.5, 10.5, 30.0], "elements": "O O Si O Si Si Si O O O O Si O O O O O O O Si O Si O Si O Si Si O O Si O Si O O O O O Si O O Si O Si Si O O Si O O O O Si Si O O O Si O Si O O O O O O O O Si O Si Si O O O O O Hf O O Hf Hf Hf O O Hf O O O O O Hf O O Hf Hf Hf Hf O O O O O Hf O Hf O O O Hf O O O O O O O Hf Hf Hf Hf Hf O Hf Hf O O O O O O Hf O O Hf O O O Hf O O Hf O O O O O O O O O Ge O O Ge Ge Ge O Th O O Ge Th O O O O Ge O", "tags": "101011100100100101101010100100100100001110111010000001001110011101100010112121111111211222211212121111211221211222221111112121111111211112211111111111111111111111111111", "positions_angstrom": [[3.462, 1.402, 10.175], [4.858, 1.587, 7.788], [4.918, 6.744, 9.69], [4.294, 5.002, 6.867], [8.122, 2.414, 12.206], [3.88, 0.444, 11.385], [1.368, 9.975, 12.717], [9.667, 4.363, 6.271], [8.791, 8.791, 8.414], [4.11, 1.359, 12.744], [9.619, 6.216, 7.934], [8.195, 3.984, 6.892], [4.069, 5.731, 10.643], [8.882, 0.385, 5.32], [7.023, 5.058, 6.536], [6.073, 0.824, 14.526], [2.601, 3.229, 6.055], [1.58, 8.748, 13.823], [8.6, 2.704, 10.715], [2.325, 1.642, 6.156], [-0.239, 7.791, 19.774], [7.65, 1.052, 6.166], [-0.034, 9.645, 11.995], [9.894, 7.629, 8.671], [5.258, 10.246, 10.954], [5.708, 5.776, 7.123], [1.197, 8.036, 6.395], [5.626, 8.751, 13.016], [0.794, 8.129, 7.992], [0.125, 5.529, 6.841], [5.818, 7.754, 10.564], [8.999, 10.402, 8.42], [2.305, 1.253, 7.759], [6.684, 2.112, 20.18], [0.942, 1.291, 5.413], [7.701, 0.554, 7.718], [5.988, 5.991, 8.711], [3.509, 1.893, 8.666], [7.75, 9.343, 11.532], [6.964, 6.113, 13.246], [3.073, 5.459, 11.904], [0.524, 9.231, 5.542], [6.15, 9.005, 11.527], [5.524, 1.856, 13.432], [10.21, 4.719, 10.21], [8.339, 3.732, 8.489], [0.04, 6.035, 11.118], [3.242, 3.494, 8.675], [4.696, 9.592, 7.232], [5.389, 7.23, 6.462], [7.774, 2.646, 6.113], [4.857, 0.524, 6.53], [4.173, 8.086, 7.139], [7.712, 5.106, 10.837], [3.883, 7.493, 8.633], [3.593, 0.827, 5.547], [8.713, 4.121, 9.985], [1.46, 0.805, 13.614], [8.076, 5.362, 12.42], [1.544, 5.079, 7.501], [6.196, 0.616, 5.632], [8.887, 1.041, 12.571], [9.556, 6.063, 12.423], [10.15, 7.348, 10.236], [0.556, 6.672, 5.774], [9.253, 0.285, 9.967], [1.59, 6.06, 11.541], [10.387, 0.167, 5.9], [2.803, 8.039, 6.279], [2.924, 4.26, 7.27], [9.063, 10.303, 11.506], [10.269, 0.291, 7.51], [4.172, 2.308, 21.008], [7.63, 0.381, 21.637], [5.172, 4.016, 22.638], [3.302, 3.997, 15.754], [0.897, 5.763, 23.615], [4.08, 5.738, 21.24], [9.967, 3.638, 20.329], [8.158, 7.579, 19.576], [5.363, 2.617, 18.684], [2.268, 2.755, 14.03], [4.468, 4.396, 18.219], [7.667, 7.634, 21.648], [8.582, 0.514, 23.392], [0.884, 3.058, 15.798], [0.508, 3.518, 13.345], [5.17, 0.516, 22.645], [7.368, 2.264, 23.739], [2.226, 7.514, 23.576], [6.06, 5.769, 22.02], [3.185, 1.484, 15.41], [9.578, 5.284, 15.511], [0.897, 9.26, 23.618], [3.169, 7.479, 21.735], [6.06, 2.265, 22.02], [0.761, 5.839, 19.763], [7.366, 5.758, 23.735], [2.206, 7.361, 19.892], [1.573, 5.718, 21.722], [1.078, 5.361, 17.72], [8.55, 9.318, 18.499], [8.584, 4.014, 23.38], [6.547, 2.074, 12.214], [2.425, 3.478, 17.622], [2.222, 0.512, 23.566], [9.645, 2.256, 22.676], [0.936, 2.117, 18.049], [6.06, 9.266, 22.023], [7.578, 4.13, 21.541], [9.132, 5.75, 19.592], [7.365, 9.26, 23.745], [9.644, 5.762, 22.679], [9.644, 9.26, 22.688], [5.169, 7.516, 22.646], [-0.143, 4.009, 24.452], [3.074, 4.02, 21.643], [3.149, 0.566, 21.735], [8.985, 8.994, 16.562], [0.488, 1.904, 19.959], [5.948, 5.873, 18.117], [0.076, -0.111, 16.395], [8.582, 7.514, 23.388], [7.918, 0.422, 19.571], [2.224, 4.016, 23.564], [6.471, 6.182, 20.067], [4.874, 7.55, 18.129], [1.722, 9.205, 21.748], [7.837, 8.423, 15.15], [1.57, 6.054, 14.916], [1.235, 9.212, 19.718], [4.114, 9.294, 20.938], [-0.144, 0.514, 24.462], [4.748, 9.378, 18.574], [8.0, 0.398, 16.429], [-0.41, 0.138, 20.132], [2.118, 0.575, 20.039], [0.896, 2.261, 23.613], [-0.144, 7.509, 24.46], [6.15, 0.646, 18.269], [9.779, 1.687, 16.788], [2.084, 4.075, 19.733], [5.85, 2.526, 16.63], [1.658, 2.293, 21.766], [3.615, 6.536, 13.065], [8.941, 1.881, 18.61], [7.567, 7.049, 17.715], [3.612, 8.064, 15.316], [2.642, 9.938, 11.7], [5.81, 5.374, 16.022], [2.537, 7.29, 14.2], [3.594, 1.971, 18.172], [7.115, 4.084, 18.627], [5.046, 3.844, 15.679], [0.423, 6.13, 16.246], [6.25, 0.711, 16.298], [2.699, 9.446, 18.161], [5.974, 7.46, 14.702], [8.827, 2.652, 15.365], [0.097, 7.765, 16.659], [8.346, 4.182, 19.871], [2.457, 10.118, 15.931], [5.016, 9.897, 16.537], [8.352, 3.821, 13.067], [3.013, 4.0, 12.562], [6.477, 9.225, 19.978], [9.97, 3.762, 14.693], [5.27, 3.333, 14.043]]}, "run_times": ["melt and quench of 2 cells with the learned potential PET-MAD, 64 runs (168 atoms): 2,076 to 5,942 s each on 4 vCPUs (AMD EPYC, Intel Xeon).", "r²SCAN relaxation, 127 runs (168 atoms): 163 to 1,431 s each on 16 vCPUs (AMD EPYC, Intel Xeon).", "HSE06 single point, 4 runs (168 atoms): 518 to 877 s each on 16 vCPUs (AMD EPYC, Intel Xeon)."]}